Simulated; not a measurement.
{"formula": "VPO4", "space_group": "Pnma", "property": "infrared spectrum", "method": {"name": "r²SCAN+U (U = 1 eV on V), from the harmonic vibrations at Γ and the Born charges, with those charges from Berry phases, and with the electronic permittivity in HSE06", "program": "dft", "known_error": "In our tests of r²SCAN on 200 measured infrared and Raman lines of 41 crystals, half of the frequencies were within 1.6% and nine in ten within 7%, soft ones worst, but no intensity was compared with a measurement; none of those tests was on a magnet."}, "notes": ["In our tests HSE06's electronic permittivity was 5% below the measured one in MnO, and 7 to 25% below PBEsol+U's in four oxides.", "By symmetry, the optical modes are 11Ag + 7B1g + 11B2g + 7B3g, seen in Raman spectra alone; 10B1u + 6B2u + 10B3u, seen in infrared spectra alone; and 7Au, seen in neither.", "Only a few kinds of bond are examined in naming a mode's motion, so it may also stretch others.", "The lines are at their harmonic, transverse frequencies. Stability away from Γ wasn't calculated. Intensities are areas, averaged over directions and for a mole of the formula as it's written. A relative one has the largest as 100, and is null where symmetry forbids the line. Brackets give the direction of the field that is absorbed. Only the main shares of the kinetic energy are given.", "The remaining notes are on the crystal's structure and ground state.", "In our tests on oxides, the gap in r²SCAN with a U missed measured ones by 0.5 eV on average, and was about as often too wide as too narrow.", "r²SCAN+U can choose the wrong magnetic order, or give one to a crystal that really has none."], "structure": {"cell": {"a": 9.925, "b": 5.793, "c": 4.873}, "sites": [["V", "4c", 0.2321, 0.25, 0.0227], ["P", "4c", 0.4041, 0.25, 0.5899], ["O", "4c", 0.0538, 0.25, 0.8552], ["O", "4c", 0.3762, 0.25, 0.2855], ["O", "8d", 0.1692, 0.5451, 0.2396]], "relaxed_in": "r²SCAN+U (U = 1 eV on V)", "starting_structure": "a calculated one from the Alexandria database"}, "values": {"infrared_active_lines": 26, "strongest_line_cm-1": 1105, "its_intensity_km_per_mol": 1516, "total_intensity_km_per_mol": 5734, "highest_polar_longitudinal_frequency_cm-1": 1274, "lines": [{"frequency_cm-1": 74, "symmetry": "Ag", "relative_intensity": null, "raman_active": true, "kinetic_energy": "O 47%, V 32%, P 22%", "motion": "shifts PO₄ groups"}, {"frequency_cm-1": 103, "symmetry": "B3g", "relative_intensity": null, "raman_active": true, "kinetic_energy": "O 98%", "motion": "turns PO₄ groups"}, {"frequency_cm-1": 114, "symmetry": "Au", "relative_intensity": null, "raman_active": false, "kinetic_energy": "O 58%, P 30%", "motion": "shifts PO₄ groups"}, {"frequency_cm-1": 116, "symmetry": "B3g", "relative_intensity": null, "raman_active": true, "kinetic_energy": "V 57%, O 28%"}, {"frequency_cm-1": 134, "symmetry": "B1g", "relative_intensity": null, "raman_active": true, "kinetic_energy": "O 85%", "motion": "turns PO₄ groups"}, {"frequency_cm-1": 163, "symmetry": "B2g", "relative_intensity": null, "raman_active": true, "kinetic_energy": "O 41%, V 30%, P 29%", "motion": "shifts PO₄ groups"}, {"frequency_cm-1": 171, "symmetry": "B3u (∥ a)", "relative_intensity": 0, "raman_active": false, "kinetic_energy": "O 50%, P 33%, V 17%", "motion": "shifts PO₄ groups"}, {"frequency_cm-1": 180, "symmetry": "B1g", "relative_intensity": null, "raman_active": true, "kinetic_energy": "O 54%, P 25%, V 22%"}, {"frequency_cm-1": 181, "symmetry": "Ag", "relative_intensity": null, "raman_active": true, "kinetic_energy": "V 46%, O 32%, P 21%"}, {"frequency_cm-1": 203, "symmetry": "Au", "relative_intensity": null, "raman_active": false, "kinetic_energy": "O 81%", "motion": "turns PO₄ groups"}, {"frequency_cm-1": 204, "symmetry": "B1u (∥ c)", "relative_intensity": 0, "raman_active": false, "kinetic_energy": "O 73%, V 26%", "motion": "turns PO₄ groups"}, {"frequency_cm-1": 207, "symmetry": "B2u (∥ b)", "relative_intensity": 12, "raman_active": false, "kinetic_energy": "V 51%, O 43%"}, {"frequency_cm-1": 208, "symmetry": "B2g", "relative_intensity": null, "raman_active": true, "kinetic_energy": "O 68%, V 21%"}, {"frequency_cm-1": 232, "symmetry": "B3g", "relative_intensity": null, "raman_active": true, "kinetic_energy": "O 60%, V 26%"}, {"frequency_cm-1": 237, "symmetry": "Au", "relative_intensity": null, "raman_active": false, "kinetic_energy": "O 60%, V 40%"}, {"frequency_cm-1": 260, "symmetry": "B1g", "relative_intensity": null, "raman_active": true, "kinetic_energy": "O 49%, V 48%"}, {"frequency_cm-1": 261, "symmetry": "B2u (∥ b)", "relative_intensity": 0, "raman_active": false, "kinetic_energy": "O 98%", "motion": "turns PO₄ groups"}, {"frequency_cm-1": 268, "symmetry": "B2g", "relative_intensity": null, "raman_active": true, "kinetic_energy": "O 68%, V 23%"}, {"frequency_cm-1": 284, "symmetry": "Ag", "relative_intensity": null, "raman_active": true, "kinetic_energy": "O 66%, V 34%", "motion": "turns PO₄ groups"}, {"frequency_cm-1": 294, "symmetry": "B3u (∥ a)", "relative_intensity": 0, "raman_active": false, "kinetic_energy": "O 94%", "motion": "turns PO₄ groups"}, {"frequency_cm-1": 303, "symmetry": "B1u (∥ c)", "relative_intensity": 11, "raman_active": false, "kinetic_energy": "V 64%, O 29%"}, {"frequency_cm-1": 307, "symmetry": "B1u (∥ c)", "relative_intensity": 0, "raman_active": false, "kinetic_energy": "O 55%, P 33%", "motion": "shifts PO₄ groups"}, {"frequency_cm-1": 309, "symmetry": "B3u (∥ a)", "relative_intensity": 0, "raman_active": false, "kinetic_energy": "V 67%, O 33%"}, {"frequency_cm-1": 316, "symmetry": "B2u (∥ b)", "relative_intensity": 4, "raman_active": false, "kinetic_energy": "O 86%", "motion": "turns PO₄ groups"}, {"frequency_cm-1": 320, "symmetry": "Ag", "relative_intensity": null, "raman_active": true, "kinetic_energy": "O 64%, V 30%"}, {"frequency_cm-1": 321, "symmetry": "B3g", "relative_intensity": null, "raman_active": true, "kinetic_energy": "O 77%", "motion": "stretches V–O"}, {"frequency_cm-1": 339, "symmetry": "B1g", "relative_intensity": null, "raman_active": true, "kinetic_energy": "O 88%"}, {"frequency_cm-1": 351, "symmetry": "Au", "relative_intensity": null, "raman_active": false, "kinetic_energy": "O 79%, V 20%"}, {"frequency_cm-1": 360, "symmetry": "Ag", "relative_intensity": null, "raman_active": true, "kinetic_energy": "O 51%, V 36%", "motion": "stretches V–O"}, {"frequency_cm-1": 373, "symmetry": "B3g", "relative_intensity": null, "raman_active": true, "kinetic_energy": "O 94%", "motion": "bends PO₄ groups"}, {"frequency_cm-1": 376, "symmetry": "B2g", "relative_intensity": null, "raman_active": true, "kinetic_energy": "O 51%, V 44%"}, {"frequency_cm-1": 386, "symmetry": "B1g", "relative_intensity": null, "raman_active": true, "kinetic_energy": "O 89%", "motion": "bends PO₄ groups"}, {"frequency_cm-1": 390, "symmetry": "B2g", "relative_intensity": null, "raman_active": true, "kinetic_energy": "V 59%, O 24%, P 17%"}, {"frequency_cm-1": 390, "symmetry": "B2u (∥ b)", "relative_intensity": 2, "raman_active": false, "kinetic_energy": "O 91%", "motion": "bends PO₄ groups"}, {"frequency_cm-1": 396, "symmetry": "B1u (∥ c)", "relative_intensity": 9, "raman_active": false, "kinetic_energy": "V 50%, O 47%"}, {"frequency_cm-1": 396, "symmetry": "Au", "relative_intensity": null, "raman_active": false, "kinetic_energy": "O 90%", "motion": "bends PO₄ groups"}, {"frequency_cm-1": 401, "symmetry": "B3u (∥ a)", "relative_intensity": 43, "raman_active": false, "kinetic_energy": "V 54%, O 44%", "motion": "stretches V–O"}, {"frequency_cm-1": 490, "symmetry": "Ag", "relative_intensity": null, "raman_active": true, "kinetic_energy": "O 87%", "motion": "bends PO₄ groups"}, {"frequency_cm-1": 495, "symmetry": "Au", "relative_intensity": null, "raman_active": false, "kinetic_energy": "O 72%, P 24%", "motion": "bends PO₄ groups"}, {"frequency_cm-1": 508, "symmetry": "B2u (∥ b)", "relative_intensity": 12, "raman_active": false, "kinetic_energy": "O 75%, P 25%", "motion": "bends PO₄ groups"}, {"frequency_cm-1": 512, "symmetry": "B2g", "relative_intensity": null, "raman_active": true, "kinetic_energy": "O 91%", "motion": "bends PO₄ groups"}, {"frequency_cm-1": 521, "symmetry": "B1u (∥ c)", "relative_intensity": 17, "raman_active": false, "kinetic_energy": "O 89%", "motion": "bends PO₄ groups"}, {"frequency_cm-1": 528, "symmetry": "B1g", "relative_intensity": null, "raman_active": true, "kinetic_energy": "O 77%, P 20%", "motion": "bends PO₄ groups"}, {"frequency_cm-1": 531, "symmetry": "B3u (∥ a)", "relative_intensity": 1, "raman_active": false, "kinetic_energy": "O 80%", "motion": "bends PO₄ groups"}, {"frequency_cm-1": 560, "symmetry": "B3g", "relative_intensity": null, "raman_active": true, "kinetic_energy": "O 81%, P 19%", "motion": "bends PO₄ groups"}, {"frequency_cm-1": 567, "symmetry": "B1u (∥ c)", "relative_intensity": 0, "raman_active": false, "kinetic_energy": "O 72%, P 26%", "motion": "bends PO₄ groups"}, {"frequency_cm-1": 586, "symmetry": "Ag", "relative_intensity": null, "raman_active": true, "kinetic_energy": "O 61%, P 27%", "motion": "bends PO₄ groups"}, {"frequency_cm-1": 593, "symmetry": "B2g", "relative_intensity": null, "raman_active": true, "kinetic_energy": "O 66%, P 25%", "motion": "bends PO₄ groups"}, {"frequency_cm-1": 595, "symmetry": "B3u (∥ a)", "relative_intensity": 0, "raman_active": false, "kinetic_energy": "O 66%, P 23%", "motion": "bends PO₄ groups"}, {"frequency_cm-1": 649, "symmetry": "B1u (∥ c)", "relative_intensity": 14, "raman_active": false, "kinetic_energy": "O 71%, P 27%", "motion": "bends PO₄ groups"}, {"frequency_cm-1": 652, "symmetry": "Ag", "relative_intensity": null, "raman_active": true, "kinetic_energy": "O 72%, P 27%", "motion": "bends PO₄ groups"}, {"frequency_cm-1": 678, "symmetry": "B3u (∥ a)", "relative_intensity": 12, "raman_active": false, "kinetic_energy": "O 66%, P 27%", "motion": "bends PO₄ groups"}, {"frequency_cm-1": 702, "symmetry": "B2g", "relative_intensity": null, "raman_active": true, "kinetic_energy": "O 72%, P 21%", "motion": "bends PO₄ groups"}, {"frequency_cm-1": 885, "symmetry": "B2u (∥ b)", "relative_intensity": 51, "raman_active": false, "kinetic_energy": "O 64%, P 35%", "motion": "stretches P–O antisymmetrically"}, {"frequency_cm-1": 885, "symmetry": "B3g", "relative_intensity": null, "raman_active": true, "kinetic_energy": "O 62%, P 37%", "motion": "stretches P–O antisymmetrically"}, {"frequency_cm-1": 910, "symmetry": "Au", "relative_intensity": null, "raman_active": false, "kinetic_energy": "O 60%, P 38%", "motion": "stretches P–O antisymmetrically"}, {"frequency_cm-1": 921, "symmetry": "B1g", "relative_intensity": null, "raman_active": true, "kinetic_energy": "O 58%, P 40%", "motion": "stretches P–O antisymmetrically"}, {"frequency_cm-1": 939, "symmetry": "B3u (∥ a)", "relative_intensity": 11, "raman_active": false, "kinetic_energy": "O 89%", "motion": "stretches P–O"}, {"frequency_cm-1": 947, "symmetry": "Ag", "relative_intensity": null, "raman_active": true, "kinetic_energy": "O 84%, P 16%", "motion": "stretches P–O"}, {"frequency_cm-1": 948, "symmetry": "B1u (∥ c)", "relative_intensity": 4, "raman_active": false, "kinetic_energy": "O 87%", "motion": "stretches P–O"}, {"frequency_cm-1": 962, "symmetry": "B2g", "relative_intensity": null, "raman_active": true, "kinetic_energy": "O 82%, P 16%", "motion": "stretches P–O"}, {"frequency_cm-1": 1092, "symmetry": "B2g", "relative_intensity": null, "raman_active": true, "kinetic_energy": "O 73%, P 26%", "motion": "stretches P–O antisymmetrically"}, {"frequency_cm-1": 1094, "symmetry": "Ag", "relative_intensity": null, "raman_active": true, "kinetic_energy": "O 64%, P 36%", "motion": "stretches P–O antisymmetrically"}, {"frequency_cm-1": 1095, "symmetry": "B1u (∥ c)", "relative_intensity": 66, "raman_active": false, "kinetic_energy": "O 71%, P 28%", "motion": "stretches P–O antisymmetrically"}, {"frequency_cm-1": 1097, "symmetry": "Ag", "relative_intensity": null, "raman_active": true, "kinetic_energy": "O 72%, P 28%", "motion": "stretches P–O antisymmetrically"}, {"frequency_cm-1": 1105, "symmetry": "B3u (∥ a)", "relative_intensity": 100, "raman_active": false, "kinetic_energy": "O 61%, P 39%", "motion": "stretches P–O antisymmetrically"}, {"frequency_cm-1": 1118, "symmetry": "B3u (∥ a)", "relative_intensity": 4, "raman_active": false, "kinetic_energy": "O 72%, P 28%", "motion": "stretches P–O antisymmetrically"}, {"frequency_cm-1": 1147, "symmetry": "B2g", "relative_intensity": null, "raman_active": true, "kinetic_energy": "O 63%, P 37%", "motion": "stretches P–O antisymmetrically"}, {"frequency_cm-1": 1258, "symmetry": "B1u (∥ c)", "relative_intensity": 2, "raman_active": false, "kinetic_energy": "O 61%, P 39%", "motion": "stretches P–O antisymmetrically"}]}, "ground_state": {"method": "r²SCAN+U", "program": "dft", "energy_above_hull_meV_per_atom": 38, "magnetic_order": "antiferromagnetic"}, "notes_on_the_results": {"notes": ["The Born charges, as means over directions and each element's atoms, are 3.63 for V, 4.01 for P and −1.91 for O. A line's dipole needn't follow from the mean Born charges, since their principal values run from 3.08 to 4.93 for P and from −3.91 to −0.95 for O.", "The remaining notes are on the crystal's structure and ground state.", "The crystal lies 38 meV per atom above another structure of this formula, a measured one (COD 8103857) in space group Cmcm."]}, "run_times": {"this_property": ["r²SCAN+U finite-difference Γ-point phonons with their ground state (24 atoms, 80 k-points, spin-polarised): 30 min on 16 vCPUs (Intel Xeon).", "r²SCAN+U single point with Berry-phase polarisation, 23 runs (24 atoms, 224 k-points, spin-polarised): 31 s to 3.0 min each on 16 vCPUs, summing to 41 min.", "HSE06 single point (24 atoms, 36 k-points, spin-polarised): 5.9 min on 16 vCPUs (Intel Xeon).", "HSE06 DFPT permittivity and Born charges with their ground state (24 atoms, 36 k-points, further k-points of its own for the field's response, spin-polarised): 8.5 min on 32 vCPUs (Intel Xeon).", "Together these used 25 vCPU-hours."]}}